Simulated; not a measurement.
{"formula": "InGeTe3", "space_group": "R-3", "property": "Seebeck coefficient against doping and temperature", "of": {"carriers": "holes"}, "method": {"name": "Boltzmann equation at a constant relaxation time, on HSE06's bands with spin–orbit coupling, as our own script fitted them to its levels and r²SCAN's", "program": "The DFT code and BoltzTraP2 26.3.1", "known_error": "In our tests on 16 doped crystals with gaps under 1 eV in r²SCAN, it missed 66 measured coefficients by 20 μV/K in the median, and nine in ten by under 70."}, "notes": ["BoltzTraP2 interpolated the bands from 364 k-points that symmetry leaves distinct, and misses further points near the edges by about 2 meV.", "Each mass is that of one parabolic band with as many holes and the same conductivity or Seebeck coefficient. Those are of the holes alone, and count the undoped crystal's own among them.", "While one sign of carrier conducts, the coefficient depends on how the relaxation time changes with energy, and not on its length. The second set of values has scattering in proportion to the density of states, which in doped crystals missed measurements by more, nearly always falling short, and sometimes had the wrong sign.", "Doping only moves the Fermi level in the static crystal's bands, which is crude at 10²¹ per cm³. Phonon drag and polarons are left out, and whether the crystal can be so doped or so heated isn't calculated.", "The remaining notes are on the crystal's structure and ground state.", "Without spin–orbit coupling, a narrow gap in r²SCAN+rVV10 of a compound of Sb, Te, Hg or Tl can be too wide as well as too narrow.", "With spin–orbit coupling a gap in r²SCAN+rVV10 is usually too narrow, so it needn't be nearer the real one than the gap without."], "caution": "Some of these results are doubtful; see the notes after them.", "values": {"net_doping_per_cm3": [1e+18, 1e+19, 1e+20, 1e+21], "seebeck_coefficient_microvolt_per_K": {"300 K": [418, 229, 98, 49], "600 K": [560, 366, 198, 83], "900 K": [518, 451, 266, 110]}, "seebeck_coefficient_with_scattering_by_density_of_states_microvolt_per_K": {"300 K": [347, 160, 17, -21], "600 K": [456, 260, 83, -24], "900 K": [406, 338, 150, 2]}, "seebeck_coefficient_by_axis_microvolt_per_K": {"a": {"300 K": [417, 228, 93, 39], "600 K": [550, 356, 186, 70], "900 K": [524, 438, 252, 98]}, "c": {"300 K": [476, 305, 319, 92], "600 K": [754, 557, 359, 138], "900 K": [467, 568, 371, 161]}}, "conductivity_over_relaxation_time_1e18_per_ohm_m_s": {"300 K": [0.1, 0.98, 7.1, 35], "600 K": [0.065, 0.63, 5.3, 29], "900 K": [0.047, 0.4, 3.6, 23]}, "conductivity_over_relaxation_time_by_axis_1e18_per_ohm_m_s": {"a": {"300 K": [0.15, 1.4, 10, 43], "600 K": [0.092, 0.9, 7.4, 35], "900 K": [0.062, 0.54, 4.8, 28]}, "c": {"300 K": [0.0037, 0.036, 0.48, 20], "600 K": [0.0091, 0.093, 1.1, 16], "900 K": [0.015, 0.12, 1.2, 13]}}, "undoped_seebeck_coefficient_microvolt_per_K": {"600 K": -121, "900 K": -147}, "undoped_seebeck_coefficient_with_scattering_by_density_of_states_microvolt_per_K": {"600 K": -267, "900 K": -159}, "undoped_seebeck_coefficient_by_axis_microvolt_per_K": {"a": {"600 K": 0, "900 K": -89}, "c": {"600 K": -761, "900 K": -402}}, "undoped_conductivity_over_relaxation_time_1e18_per_ohm_m_s": {"600 K": 0.00056, "900 K": 0.026}, "undoped_conductivity_over_relaxation_time_by_axis_1e18_per_ohm_m_s": {"a": {"600 K": 0.0007, "900 K": 0.032}, "c": {"600 K": 0.00027, "900 K": 0.014}}, "undoped_carriers_of_each_sign_per_cm3": {"600 K": 3800000000000000.0, "900 K": 2.6e+17}, "fermi_level_below_the_valence_band_top_eV": {"300 K": [-0.06, 0.01, 0.11, 0.26], "600 K": [-0.2, -0.08, 0.05, 0.23], "900 K": [-0.38, -0.21, -0.02, 0.2]}, "conductivity_mass_in_electron_masses": {"300 K": [0.28, 0.29, 0.39, 0.8], "600 K": [0.44, 0.45, 0.53, 0.98], "900 K": [0.7, 0.71, 0.77, 1.2]}, "seebeck_mass_in_electron_masses": {"300 K": [0.56, 0.57, 0.76, 1.6], "600 K": [0.84, 0.86, 1.0, 1.4], "900 K": [1.1, 1.1, 1.2, 1.4]}, "highest_power_factor_over_relaxation_time_1e10_W_per_m_K2_s": {"300 K": 11, "600 K": 26, "900 K": 34}, "doping_at_that_power_factor_per_cm3": {"300 K": 4e+20, "600 K": 4e+20, "900 K": 4e+20}, "seebeck_coefficient_at_that_power_factor_microvolt_per_K": {"300 K": 74, "600 K": 130, "900 K": 167}, "with_a_coefficient_of_at_least_100_microvolt_per_K": {"highest_power_factor_over_relaxation_time_1e10_W_per_m_K2_s": {"300 K": 6.7}, "doping_at_that_power_factor_per_cm3": {"300 K": 9e+19}, "seebeck_coefficient_at_that_power_factor_microvolt_per_K": {"300 K": 101}}, "gap_of_these_bands_eV": 0.95}, "structure": {"cell": {"a": 7.144, "c": 21.591}, "sites": [["In", "6c", 0, 0, 0.1664], ["Ge", "6c", 0, 0, 0.4442], ["Te", "18f", 0.0012, 0.348, 0.4119]], "relaxed_in": "r²SCAN+rVV10", "starting_structure": "a calculated one from the Open Quantum Materials Database"}, "ground_state": {"method": "r²SCAN+rVV10", "program": "dft", "energy_above_hull_meV_per_atom": 0, "magnetic_order": "none"}, "notes_on_the_results": {"notes": ["The bands are r²SCAN's, corrected by a fit to HSE06's own levels at 34 k-points. Near the edges the fit misses a point that is left out of it by about 4 meV, on average.", "The bands have a gap of 0.95 eV, against a gap of 0.74 eV in r²SCAN with spin–orbit coupling.", "Within 0.3 eV of their top, the valence bands have maxima at the zone-boundary point k = (0, 0, 1.5) (one valley) and at the zone-boundary point k = (0, 0.5, 1) (3 valleys, 0.16 eV lower). Here k is in the reciprocal axes of the conventional cell. Valleys with a barrier of under 15 meV between them count as one.", "The undoped crystal's own electrons and holes change the coefficient by 10 μV/K or more up to 10¹⁸ per cm³ at 900 K, and the second set's often at heavier doping and lower temperature too. Those values hang on the gap, and on giving electrons and holes the same relaxation time.", "The undoped values hang on the gap, and the coefficient above all on the assumption that electrons and holes have the same relaxation time. At 600 K they hold only for a perfect crystal, since a real one's defects can outnumber so few carriers. At 300 K the gap is too wide for the sums to give them.", "The values without an axis are for grains of all orientations side by side. It can conduct under 5% as well along c as it does at best, so the coefficient there is of little use, and a few carriers of the other sign can set it.", "The highest power factor is sought among the dopings of 10¹⁷ to 10²¹ per cm³ that give the coefficient the carriers' own sign, and leave the Fermi level within 0.5 eV of the gap. At 300 K its coefficient is under 100 μV/K in size, so the carriers' own conduction of heat would leave a poor thermoelectric."]}, "run_times": {"this_property": ["r²SCAN single point, 2 runs (10 atoms): 7 s (50 k-points) and 13 s (128 k-points) on 4 vCPUs (AMD EPYC).", "r²SCAN single point with band energies, 2 runs (10 atoms, 81 k-points): 7 s (bands at 60 k-points) and 8 s (bands at 88 k-points) on 16 vCPUs (AMD EPYC).", "r²SCAN single point with band energies, 4 runs (10 atoms, 81 k-points): from 10 s (bands at 7 k-points) to 23 s (bands at 19 k-points) on 4 vCPUs, summing to 56 s.", "r²SCAN+SOC single point with band energies, 9 runs (10 atoms, 4×4×4 k-mesh): from 8 s (bands at 4 k-points) to 48 s (bands at 102 k-points) on 16 vCPUs (AMD EPYC), summing to 4.0 min.", "Gaussian-process model of a hybrid's correction to the bands, 3 runs: 2 s each on 4 vCPUs (AMD EPYC), summing to 6 s.", "HSE06+SOC single point with band energies, 3 runs (10 atoms, 16 k-points, light settings): from 84 s (bands at 9 k-points) to 1.7 min (bands at 12 k-points) on 32 vCPUs (AMD EPYC), summing to 4.5 min.", "BoltzTraP2, band interpolation and Boltzmann transport (10 atoms, 9 bands, 364 irreducible k-points): 13 s on 4 vCPUs (AMD EPYC).", "BoltzTraP2, band interpolation and search for valleys (10 atoms, 9 bands, 364 irreducible k-points): 9 s on 4 vCPUs (AMD EPYC).", "Together these used 3.7 vCPU-hours."]}}